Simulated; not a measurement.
{"formula": "ZrRhPdCu", "space_group": "F-43m", "property": "plasma frequency and Fermi velocity", "method": {"name": "r²SCAN", "program": "The DFT code and BoltzTraP2 26.3.1", "known_error": "In our tests on 28 metals, its plasma frequencies missed the measured ones by 13% in the median and were mostly too high, most of all in the magnets Fe and FeSn, at 1.7 and 2.6 times the measured."}, "notes": ["BoltzTraP2 interpolated the bands from 120 irreducible k-points. The sums over the Fermi surface are at 300 K, without spin–orbit coupling. The plasma frequency is Drude's, unscreened. All electrons are taken to have one mean free path λ, which isn't calculated. Correlations that make electrons heavier are left out."], "structure": {"cell": {"a": 6.261}, "sites": [["Zr", "4a", 0, 0, 0], ["Rh", "4c", 0.25, 0.25, 0.25], ["Pd", "4d", 0.75, 0.75, 0.75], ["Cu", "4b", 0.5, 0.5, 0.5]], "relaxed_in": "r²SCAN", "starting_structure": "a calculated one from the Alexandria database"}, "values": {"plasma_frequency_eV": 4.1, "rms_fermi_velocity_1e5_m_per_s": 4.68, "resistivity_times_mean_free_path_1e-16_ohm_m2": 15.1}, "ground_state": {"method": "r²SCAN", "program": "dft", "energy_above_hull_meV_per_atom": 94, "magnetic_order": "none"}, "notes_on_the_results": {"notes": ["On their own k-mesh, these sums have 0.45 states per eV and atom at the Fermi level."]}, "run_times": {"this_property": ["r²SCAN single point with band energies, 3 runs (4 atoms, 9×9×9 k-mesh): from 9 s (bands at 56 k-points) to 39 s (bands at 320 k-points) on 4 vCPUs (Intel Xeon), summing to 63 s.", "BoltzTraP2, band interpolation and Boltzmann transport, 2 runs (4 atoms): 5 s (2 bands, 56 irreducible k-points) and 6 s (3 bands, 120 irreducible k-points) on 4 vCPUs (AMD EPYC).", "Together these used 4.9 vCPU-minutes."]}}